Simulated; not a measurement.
{"subject": "Diffusion of one Au adatom at a close-packed step of Pd(100)", "series": ["Adatoms at a close-packed step of Pd(100), in which the adatom changes", "Au adatoms at a close-packed step of metals' fcc (100) faces, in which the substrate's metal changes"], "substrate": "The cell has Pd₈₀ and one adatom, in 10.96 × 12.56 Å at 84°, and is 23.5 Å high. It was cut from the fcc crystal (a = 3.875 Å in PBEsol), with close-packed rows along x, and its lowest 40 atoms are held. The slab is the vicinal (9 1 1) face, whose straight steps have no kinks and lie only four or five rows apart. The clean slab was relaxed in each semilocal method, also from one random shake, which found nothing lower by over 0.02 eV. No other reconstruction was tried, whatever the real face does.", "method": {"PBEsol": "Plane-wave PAW in the DFT code, with a cutoff of 420 eV (the middle of a smooth one), 3 × 3 k-points centred on Γ, Gaussian smearing of 0.15 eV extrapolated to zero, and a dipole correction. Sites and saddles were run without spin, unless a test of each found a lower magnetic state. Each site and saddle is converged to 0.03 eV/Å on DFT's own forces, and each saddle's DFT curvature along its path is negative or nearly zero, unless a doubt says otherwise. Forces had an SCF tolerance of 1e-6 eV an atom, which is looser than the default. Each energy had the default, and the program's search for lower electronic states. In a magnetic slab that search keeps the order of the slab's moments.", "r²SCAN+rVV10": "Converged in the same way at its own lattice constant (+0.4%), with a cutoff of 450 eV. Its points began at PBEsol's, and it had no search of its own for other sites or paths.", "RPBE": "Converged in the same way at its own lattice constant (+2.7%), with a cutoff of 420 eV. Its points began at PBEsol's, and it had no search of its own for other sites or paths.", "search": "The learned potential PET-MAD-S v1.6.0, corrected to this case's 26 PBEsol points, proposed the structures. From 20 unlike places it found 4 sites and traced 6 paths between sites, and 1 exchange with one surface atom, of which DFT followed the lowest if it came within about 0.6 eV of the hops. Every energy here is DFT's, but which sites a saddle joins, and the stability of each point in other directions, rest on that corrected potential.", "left_out": "The energies have no zero-point or thermal part, and no spin–orbit coupling. The cell is neutral, and the surface has no defects but those named."}, "known_errors": ["Against 5 measured barriers along steps, r²SCAN+rVV10's median error is 35% (0.27 eV), and against 10 measured Ehrlich–Schwoebel barriers it is 0.15 eV (120% of their mean size), with 0.68 eV the worst. PBEsol's are 39% and 136%, and RPBE's 30% and 98%. Always guessing the median measured value would err by 18% and 0.05 eV (44%), so both miss our marks. It was noticed afterwards that one measured descent probably counts from a trap at the step's brink. Counted so, r²SCAN+rVV10's median error falls to 0.10 eV (85%), which still misses. Real steps have kinks, at which descent can be easier. On flat faces, mostly of metals, r²SCAN+rVV10's barriers have a median error of 26% against 87 measurements, which misses our mark of 20%.", "Against 26 measured adsorption energies of metal atoms, nearly all on metals, r²SCAN+rVV10's median error is 26% (0.53 eV; always guessing the measured median gives 15%), and it binds too strongly in 21. That misses our mark of 10%.", "A harder search from other starts, begun on another potential, was made for 7 random cases of this sort (1 slower one had not ended, and may do worse). It changed none of 27 barriers by over 0.03 eV, and 1 more had a value in only one of the searches. Rearranged structures are only met by chance, and it met one over 0.1 eV below the usual search's lowest in none of those cases.", "In 4 random cases at steps, one more layer with a finer k-mesh and more vacuum changed barriers by a mean of 0.02 eV (4% of their mean size) and at most 0.05 eV, and adsorption energies by a mean of 0.01 eV (1% or less of their mean size) and at most 0.01 eV. It changed one case's Ehrlich–Schwoebel barriers by more, from +0.09 to -0.06 eV by a hop, and from -0.07 to -0.16 by exchange. Wider terraces weren't tried. "], "meanings": "An adsorption energy is from the clean slab and the free atom, and is negative where the atom binds. The terrace's hop runs along the step, between the first and second rows behind the edge's own. A barrier for descending counts from the lowest site at the brink, or from the terrace's if the brink has none. An Ehrlich–Schwoebel barrier is the descent's saddle less that of the terrace's hop. In an exchange the adatom takes the place of an atom of the edge, and pushes it out to the step's foot. Exchange on the terrace and along the foot isn't covered, though on some (100) faces it is the terrace's easier move.", "doubts": ["Some of these results are doubtful; see the notes after them."], "energies_eV": {"barrier for hopping on the terrace": {"PBEsol": 0.703, "r²SCAN+rVV10": 0.661, "RPBE": 0.508}, "barrier for hopping along the step's foot": {"PBEsol": 0.428, "r²SCAN+rVV10": 0.416, "RPBE": 0.323}, "barrier for descending by a hop": {"PBEsol": 0.814, "r²SCAN+rVV10": 0.861, "RPBE": 0.589}, "Ehrlich–Schwoebel barrier, by a hop": {"PBEsol": 0.124, "r²SCAN+rVV10": 0.228, "RPBE": 0.08}, "barrier for descending by exchange": {"PBEsol": 0.989, "r²SCAN+rVV10": 0.928, "RPBE": 0.873}, "Ehrlich–Schwoebel barrier, by exchange": {"PBEsol": 0.3, "r²SCAN+rVV10": 0.295, "RPBE": 0.364}, "energy at the step's foot, from the terrace": {"PBEsol": -0.316, "r²SCAN+rVV10": -0.332, "RPBE": -0.186}, "adsorption energy at the step's foot": {"PBEsol": -3.921, "r²SCAN+rVV10": -4.007, "RPBE": -2.742}}, "agreement_between_methods": ["The barrier for hopping along the step's foot spans 0.105 eV among these 3 methods, or 27% of their mean size.", "The adsorption energy at the step's foot spans 1.265 eV among these 3 methods, or 36% of their mean size.", "Of descent by a hop and descent by exchange, descent by a hop is lower in PBEsol, r²SCAN+rVV10 and RPBE.", "They agree on the sign of each energy that more than one of them gives."], "rates_per_second": {"about": "At 25, 100, 250 and 400 °C, for crossing one copy of that saddle from the site that its barrier counts from, by transition-state theory with no tunnelling or recrossing. Every method takes PBEsol's prefactors, which treat the adatom alone, on a held slab, as a quantum harmonic oscillator. The prefactors haven't been checked against measurements, and an error of 0.1 eV in a barrier changes a rate 49-fold at 25 °C and 5.6-fold at 400 °C.", "hopping on the terrace": {"prefactor": "2.1e12, 2.1e12, 2.1e12, 2.1e12 (from vibrations of 2.3, 2.3 and 3.2 THz at the site, and 2.2 and 3.5 THz across the saddle)", "PBEsol": "2.8e0, 6.8e2, 3.6e5, 1.2e7", "r²SCAN+rVV10": "1.4e1, 2.5e3, 9.1e5, 2.4e7", "RPBE": "5.5e3, 2.9e5, 2.7e7, 3.3e8", "fastest_over_slowest": "2.0e3, 4.3e2, 76, 29"}, "hopping along the step's foot": {"prefactor": "2.4e12, 2.4e12, 2.4e12, 2.4e12 (from vibrations of 2.1, 2.6 and 3.1 THz at the site, and 2.1 and 3.4 THz across the saddle)", "PBEsol": "1.4e5, 4.0e6, 1.8e8, 1.5e9", "r²SCAN+rVV10": "2.2e5, 5.8e6, 2.3e8, 1.8e9", "RPBE": "8.3e6, 1.0e8, 1.8e9, 9.1e9", "fastest_over_slowest": "60, 26, 10, 6.1"}, "descending by a hop": {"prefactor": "2.2e12, 2.2e12, 2.2e12, 2.2e12 (from vibrations of 2.2, 2.3 and 3.2 THz at the site, and 2.1 and 3.5 THz across the saddle)", "PBEsol": "3.8e-2, 2.2e1, 3.1e4, 1.7e6", "r²SCAN+rVV10": "6.1e-3, 5.1e0, 1.1e4, 7.7e5", "RPBE": "2.4e2, 2.4e4, 4.6e6, 8.4e7", "fastest_over_slowest": "4.0e4, 4.7e3, 4.2e2, 1.1e2"}, "descending by exchange": {"prefactor": "2.1e12, 2.1e12, 2.1e12, 2.1e12 (assumed to be that for hopping on the terrace, so these rates may be tenfold off or more)", "PBEsol": "4.1e-5, 9.3e-2, 6.3e2, 8.4e4", "r²SCAN+rVV10": "4.4e-4, 6.2e-1, 2.4e3, 2.4e5", "RPBE": "3.7e-3, 3.4e0, 8.3e3, 6.2e5", "fastest_over_slowest": "91, 37, 13, 7.4"}}, "sites_and_saddles_in_PBEsol": {"terrace site": {"nearest_neighbours_A": "4 Pd at 2.67", "distance_beyond_the_edge's_row_A": -4.03, "height_over_the_edge's_row_A": 1.84, "most_displaced_atom_of_the_slab": "Pd, by 0.07 Å", "adatom's_Bader_charge_e": -0.14, "adatom's_Hirshfeld_moment_muB": 0.0, "change_in_the_work_function_eV": -0.05, "atoms_around_the_adatom_A": "Au 0.00 0.00 0.00; Pd -1.42 -1.14 -1.95; Pd 1.42 -1.14 -1.95; Pd 1.42 1.65 -1.54; Pd -1.42 1.66 -1.54; Pd 0.00 0.54 -3.60"}, "saddle on the terrace": {"energy_over_the_terrace_site_eV": 0.703, "nearest_neighbours_A": "2 Pd at 2.56", "distance_beyond_the_edge's_row_A": -4.01, "height_over_the_edge's_row_A": 2.16, "most_displaced_atom_of_the_slab": "Pd, by 0.10 Å", "adatom's_Bader_charge_e": -0.13, "adatom's_Hirshfeld_moment_muB": 0.0, "change_in_the_work_function_eV": -0.08, "adatom's_rough_share_of_the_motion_along_the_path": 0.96, "atoms_around_the_adatom_A": "Au 0.00 0.00 0.00; Pd 0.00 1.74 -1.88; Pd 0.00 -1.14 -2.30; Pd 2.73 1.64 -1.84; Pd -2.74 1.64 -1.84; Pd -2.74 -1.05 -2.24; Pd 2.73 -1.06 -2.24"}, "site at the brink": {"energy_over_the_terrace_site_eV": 0.014, "nearest_neighbours_A": "4 Pd at 2.67", "distance_beyond_the_edge's_row_A": -1.3, "height_over_the_edge's_row_A": 1.82, "most_displaced_atom_of_the_slab": "Pd, by 0.07 Å", "adatom's_Bader_charge_e": -0.15, "adatom's_Hirshfeld_moment_muB": 0.0, "change_in_the_work_function_eV": -0.03, "atoms_around_the_adatom_A": "Au 0.00 0.00 0.00; Pd -1.42 -1.14 -1.95; Pd -1.41 1.63 -1.58; Pd 1.42 -1.14 -1.95; Pd 1.42 1.62 -1.58; Pd 0.00 0.57 -3.61"}, "saddle of the descent by a hop": {"energy_over_the_terrace_site_eV": 0.827, "nearest_neighbours_A": "2 Pd at 2.57", "distance_beyond_the_edge's_row_A": 0.67, "height_over_the_edge's_row_A": 2.02, "most_displaced_atom_of_the_slab": "Pd, by 0.07 Å", "adatom's_Bader_charge_e": -0.15, "adatom's_Hirshfeld_moment_muB": 0.0, "change_in_the_work_function_eV": 0.0, "adatom's_rough_share_of_the_motion_along_the_path": 0.99, "atoms_around_the_adatom_A": "Au 0.00 0.00 0.00; Pd 1.44 -0.36 -2.09; Pd -1.44 -0.36 -2.09; Pd 0.00 1.42 -3.58; Pd -1.37 -3.02 -2.45; Pd 1.37 -3.02 -2.45"}, "saddle of the descent by exchange": {"energy_over_the_terrace_site_eV": 1.003, "nearest_neighbours_A": "1 Pd at 2.54, 1 Pd at 2.57, 1 Pd at 2.58, 1 Pd at 2.83, 1 Pd at 2.96", "distance_beyond_the_edge's_row_A": -0.82, "height_over_the_edge's_row_A": 1.13, "most_displaced_atom_of_the_slab": "Pd, by 1.42 Å, with its neighbours 1 Pd at 2.51, 1 Au at 2.57, 1 Pd at 2.62, 1 Pd at 2.76 Å", "adatom's_Bader_charge_e": -0.16, "adatom's_Hirshfeld_moment_muB": 0.0, "change_in_the_work_function_eV": 0.03, "adatom's_rough_share_of_the_motion_along_the_path": 0.48, "atoms_around_the_adatom_A": "Au 0.00 0.00 0.00; Pd -0.93 -1.93 -1.37; Pd -1.06 2.29 -0.48; Pd 2.12 1.10 -0.97; Pd 1.90 -1.66 -1.28; Pd 0.53 -0.01 -2.91; Pd -2.12 -0.01 -2.95; Pd 0.58 2.71 -2.48; Pd -3.48 1.04 -0.97; Pd -3.60 -1.68 -1.35"}, "site at the step's foot": {"energy_over_the_terrace_site_eV": -0.316, "nearest_neighbours_A": "2 Pd at 2.68, 2 Pd at 2.72, 1 Pd at 2.74", "distance_beyond_the_edge's_row_A": 2.78, "height_over_the_edge's_row_A": 0.03, "most_displaced_atom_of_the_slab": "Pd, by 0.10 Å", "adatom's_Bader_charge_e": -0.14, "adatom's_Hirshfeld_moment_muB": 0.0, "change_in_the_work_function_eV": 0.01, "atoms_around_the_adatom_A": "Au 0.00 0.00 0.00; Pd -1.43 -1.00 -2.03; Pd 1.43 -1.00 -2.03; Pd -1.40 1.73 -1.56; Pd 1.40 1.73 -1.56; Pd 0.00 -2.71 -0.42; Pd 0.00 0.62 -3.70; Pd -2.75 -2.74 -0.44; Pd 2.75 -2.74 -0.45"}, "saddle along the step's foot": {"energy_over_the_terrace_site_eV": 0.111, "nearest_neighbours_A": "1 Pd at 2.57, 1 Pd at 2.74, 2 Pd at 2.79", "distance_beyond_the_edge's_row_A": 2.47, "height_over_the_edge's_row_A": 0.39, "most_displaced_atom_of_the_slab": "Pd, by 0.22 Å", "adatom's_Bader_charge_e": -0.14, "adatom's_Hirshfeld_moment_muB": 0.0, "change_in_the_work_function_eV": 0.01, "adatom's_rough_share_of_the_motion_along_the_path": 0.93, "atoms_around_the_adatom_A": "Au 0.00 0.00 0.00; Pd -0.01 -0.68 -2.47; Pd -0.01 2.04 -1.83; Pd 1.36 -2.32 -0.73; Pd -1.37 -2.32 -0.73; Pd 2.74 -0.59 -2.26; Pd -2.75 -0.59 -2.26; Pd 2.73 2.07 -1.89; Pd -2.74 2.07 -1.89"}}, "clean_surface": {"work_function_eV": {"PBEsol": 5.15, "r²SCAN+rVV10": 5.07, "RPBE": 4.82}, "largest_Hirshfeld_moment_of_an_atom_muB": {"PBEsol": 0.0, "r²SCAN+rVV10": 0.48, "RPBE": 0.33}}, "free_atom": {"moment_muB": {"PBEsol": 1.0, "r²SCAN+rVV10": 1.0, "RPBE": 1.0}}, "notes_on_the_results": {"doubts": ["The clean slab is magnetic in r²SCAN+rVV10 (up to 0.48 μB on an atom) and RPBE (up to 0.33 μB on an atom), but not in PBEsol. That magnetism may be an error of the functional, which its values then carry."]}, "run_times": ["r²SCAN+rVV10 relaxation of a bulk metal in the DFT code (1 atoms): 9 s on 8 vCPUs (AMD EPYC).", "r²SCAN+rVV10 relaxation of a clean slab (80 atoms): 90 s on one H100.", "PBEsol relaxation of a bulk metal in the DFT code (1 atoms): 7 s on 8 vCPUs (AMD EPYC).", "PBEsol relaxation of a clean slab, 2 runs (80 atoms): 15 to 28 s each on one H100.", "search for sites and paths on the learned potential PET-MAD-S v1.6.0 (81 atoms): 231 s on 8 vCPUs (Intel Xeon).", "PBEsol single points that steer the search in the DFT code, 4 runs (81 atoms): 15 to 19 s each on one H100.", "search for sites and paths on the learned potential PET-MAD-S v1.6.0, corrected to the DFT points so far, 2 runs (81 atoms): 431 to 624 s each on 8 vCPUs (AMD EPYC, Intel Xeon).", "PBEsol points that settle a minimum, and its search for lower states, in the DFT code, 3 runs (81 atoms): 34 to 35 s each on one H100.", "PBEsol points that settle a saddle, and its search for lower states, in the DFT code, 4 runs (81 atoms): 36 to 76 s each on one H100.", "PBEsol single point of a clean slab, with the search for lower states, in the DFT code (80 atoms): 31 s on one H100.", "PBEsol states of a free atom in the DFT code (1 atoms): 10 s on 8 vCPUs (AMD EPYC).", "PBEsol single points for the adatom's vibrations in the DFT code, 6 runs (81 atoms): 19 to 25 s each on one H100.", "r²SCAN+rVV10 single point of a clean slab, with the search for lower states, in the DFT code (80 atoms): 29 s on one H100.", "r²SCAN+rVV10 states of a free atom in the DFT code (1 atoms): 21 s on 8 vCPUs (AMD EPYC).", "r²SCAN+rVV10 points that settle a minimum, and its search for lower states, in the DFT code, 3 runs (81 atoms): 36 to 40 s each on one H100.", "r²SCAN+rVV10 points that settle a saddle, and its search for lower states, in the DFT code, 4 runs (81 atoms): 46 to 59 s each on one H100.", "RPBE relaxation of a bulk metal in the DFT code (1 atoms): 12 s on 8 vCPUs (AMD EPYC).", "RPBE relaxation of a clean slab, 2 runs (80 atoms): 16 to 27 s each on one H100.", "RPBE single point of a clean slab, with the search for lower states, in the DFT code (80 atoms): 23 s on one H100.", "RPBE states of a free atom in the DFT code (1 atoms): 9 s on 8 vCPUs (AMD EPYC).", "RPBE points that settle a minimum, and its search for lower states, in the DFT code, 3 runs (81 atoms): 30 to 49 s each on one H100.", "RPBE points that settle a saddle, and its search for lower states, in the DFT code, 4 runs (81 atoms): 36 to 59 s each on one H100."]}